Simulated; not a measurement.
{"formula": "PuTi2O6", "space_group": "C2/m", "property": "magnetic ground state among collinear orders", "method": {"name": "r²SCAN", "program": "dft", "known_error": "On compounds of Ce, Yb and the actinides in our tests, it told rightly whether a magnet has a net moment or is an antiferromagnet in 29 of 41, and gave moments to 30 of 43 that have no magnetic order."}, "notes": ["The moments are spins alone, and a site's is that within a sphere whose radius is about 0.4 of its atom's shortest bond.", "The values with spin–orbit coupling rest on a further run, with no atom moved and the spins started along c. All the others leave it out. A small change in an actinide's spin doesn't show that the coupling matters little.", "A partly filled 5f shell has several states in r²SCAN, and a calculation can end in one that is up to 0.1 eV per atom above the lowest, with another gap and another ranking of the magnetic orders.", "The moments on plutonium are the spins alone, without the orbital moment, which opposes the spin and is usually as large or larger. The real moments on plutonium, and their order, may be quite different, or they may vanish.", "r²SCAN puts the filled 5f levels of plutonium too high and the empty ones too low, so the real gap may be much wider than r²SCAN's, as it was by 1.5 to 2 eV in our tests of three dioxides."], "caution": "Some of these results are doubtful; see the notes after them.", "values": {"magnetic_order": "ferromagnetic", "kind_of_order_is_decided_in_this_method": true, "net_moment_μB_per_formula_unit": 4.0, "magnetisation_T": 0.42, "site_moments_μB": {"Pu": 3.58}, "with_spin_orbit": {"sizes_of_spin_moments_μB": {"Pu": 3.43}, "net_spin_moment_μB_per_formula_unit": 3.86}, "without_it_on_the_same_k_points": {"sizes_of_spin_moments_μB": {"Pu": 3.58}, "net_spin_moment_μB_per_formula_unit": 4.0}, "list_of_orders": [{"order": "parallel spins", "energy_meV_per_magnetic_atom": 0}, {"order": "spins opposed in none of the Pu–Pu pairs at 3.75 Å, none at 5.26 Å and all at 6.49 Å", "energy_meV_per_magnetic_atom": 0.8}, {"order": "spins opposed in none of the Pu–Pu pairs at 3.75 Å, all at 5.26 Å and all at 6.49 Å", "energy_meV_per_magnetic_atom": 0.8}, {"order": "spins opposed in none of the Pu–Pu pairs at 3.75 Å, all at 5.26 Å and half at 6.49 Å", "energy_meV_per_magnetic_atom": 1.1}, {"order": "spins opposed in all of the Pu–Pu pairs at 3.75 Å, half at 5.26 Å and half at 6.49 Å", "energy_meV_per_magnetic_atom": 5.1}]}, "structure": {"cell": {"a": 9.836, "b": 3.751, "c": 6.91, "beta": 119.43}, "sites": [["Pu", "2a", 0, 0, 0], ["Ti", "4i", 0.1775, 0, 0.6121], ["O", "4i", 0.0235, 0, 0.6926], ["O", "4i", 0.2765, 0, 0.4], ["O", "4i", 0.3509, 0, 0.8987]], "relaxed_in": "r²SCAN", "starting_structure": "a calculated one from the Open Quantum Materials Database"}, "ground_state": {"method": "r²SCAN", "program": "dft", "energy_above_hull_meV_per_atom": 0}, "notes_on_the_results": {"notes": ["By their coarse meshes of k-points, the list's energies can be several meV off.", "Learned potentials relaxed some other structures of this formula and put them higher, and DFT didn't calculate them, so one may still be lower.", "This is the lowest state found from eight collinear starts. The list's distances and energies, per Pu, are from rougher runs with fewer k-points, on the structure relaxed from parallel spins. With the full k-points, and relaxed only where that promised a gain, the best other state lies 0.8 meV per Pu higher. The list leaves out further states, from +1.5 up."]}}